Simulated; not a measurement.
{"formula": "Dy6SeO12", "space_group": "R-3", "property": "relaxed structure and formation energy", "method": {"name": "r²SCAN", "program": "our DFT code", "known_error": "On compounds of trivalent lanthanides with 4f in the core in our tests, it missed measured volumes by 1.5% and five formation enthalpies by 0.1 eV per atom on average. Its competing phases and elements may have used any of our builds. Put on one zero, their energies agreed within 0.13 meV per atom in nine of ten, but about one magnetic run in fifty ended in another state."}, "notes": ["A learned potential took the relaxation's first steps, and DFT finished it. No distortion of lower symmetry was looked for, except any that an order of spins or orbitals brings, so the crystal may be unstable against one.", "The hull is built from a list of measured and predicted phases of these elements, in the same method. Most of those were relaxed by a learned potential and then loosely by DFT, which in a few left the potential's cell as it was.", "A label such as O1 counts that element's sites, in the structure's order.", "Our list of phases has no other structure of this formula, so none was compared.", "Dy is calculated as trivalent, with its 4f electrons held in the core, so their moment and levels are left out. Its PAW file is pslibrary's, regenerated with an added f projector that was set by agreement with VASP.", "Holding 4f in the core leaves false steps in formation energy from one lanthanide to the next. In our tests against measurement, and relative to La₂O₃, the sesquioxides in plain r²SCAN are bound too weakly by 0.4 eV for each Pr, 0.25 for Nd and 0.1 for Sm, and too strongly by up to 0.1 for Tb to Er and 0.2 for Tm. Gd's and Lu's, with 4f in the valence, are 0.15 and 0.2 too weak on that scale. The steps are smaller in alloys. The energy above the hull mostly cancels these steps. A frozen 4f shell overstates the lanthanides' contraction. In our r²SCAN tests against measured cells, insulators' volumes were typically 2% too large with Pr or Nd and 1 to 2% too small with Dy to Tm, against 0.5% too large with Y, La or Lu.", "The gap in r²SCAN is usually too narrow, but the 4f levels that are left out, above all Pr's and Tb's, can really lie inside a wide gap, and make the real one narrower still."], "values": {"formation_energy_eV_per_atom": -3.276, "energy_above_hull_meV_per_atom": 7, "band_gap_eV": 2.6, "gap_is_direct": false, "least_direct_gap_eV": 2.76, "density_g_per_cm3": 8.29, "volume_Å3_per_atom": 13.14, "magnetic_order_without_4f_moments": "none", "dimensions_of_bonding": 3, "is_polar": false, "nearest_neighbours_Å": {"Se–O": 1.84, "Dy–O": 2.17}, "neighbours": {"Dy": "7 O at 2.17 to 2.60 Å", "Se": "6 O at 1.84 Å [SeO₆ octahedron, angles 87 to 93°]", "O1": "4 Dy at 2.17 to 2.26 Å", "O2": "1 Se at 1.84 Å and 3 Dy (1 at 2.41, 1 at 2.46 and 1 at 2.60 Å)"}, "shortest_distances_of_other_pairs_Å": {"Dy–Dy": 3.53}, "lowest_mixture_of_other_formulas": [{"formula": "Dy2O3", "space_group": "Ia-3", "share_of_atoms": 0.526, "formation_energy_eV_per_atom": -3.911, "structure_is_from": "the Materials Project"}, {"formula": "Dy2O2(SeO4)", "space_group": "C2/c", "share_of_atoms": 0.474, "formation_energy_eV_per_atom": -2.584, "structure_is_by_analogy": true}], "energy_above_that_mixture_meV_per_atom": 7}, "structure": {"cell": {"a": 9.656, "c": 9.272}, "sites": [["Dy", "18f", 0.0454, 0.256, 0.6448], ["Se", "3a", 0, 0, 0], ["O", "18f", 0.0348, 0.2264, 0.4034], ["O", "18f", 0.0434, 0.1775, 0.8923]], "relaxed_in": "r²SCAN", "before_relaxation": {"source": "a guess, made by putting other elements into another crystal's structure, and relaxing or resizing it with learned potentials", "space_group": "R-3", "cell": {"a": 9.675, "c": 9.281}, "sites": [["Dy", "18f", 0.0445, 0.2554, 0.6445], ["Se", "3a", 0, 0, 0], ["O", "18f", 0.034, 0.2262, 0.4032], ["O", "18f", 0.0427, 0.1788, 0.8916]]}}, "notes_on_the_results": {"notes": ["Through its 7 O, Dy shares edges with 8 Dy and 1 Se, and corners with 2 Dy and 1 Se. Through its 6 O, Se shares edges with 6 Dy, and corners with 6 Dy.", "The formation energy is relative to hcp Dy (taken without spin, though weak 5d moments would lower that metal by about 20 meV per atom in r²SCAN with 4f frozen), trigonal Se and O₂ molecules.", "The relaxed crystal is itself among the listed phases, one built by analogy with a form of Y₆TeO₁₂.", "No moments survive from a start with parallel spins.", "The band gap is indirect, from a point near k = (0.44, −0.41, 0.22) to Γ. The least direct gap lies at Γ. Here k is in the reciprocal axes of the conventional cell."]}, "run_times": {"relaxation_and_ground_state": ["The learned potential PET-OMat, first guess at the structure, which DFT may not use (19 atoms): 9 s on 4 vCPUs (Intel Xeon).", "Our DFT code, r²SCAN single point, 2 runs (19 atoms): 18 s (54 k-points, spin-polarised) and 33 s (160 k-points) on 4 vCPUs (Intel Xeon).", "Our DFT code, r²SCAN relaxation (19 atoms, 54 k-points, 6 steps): 5 s on 16 vCPUs (AMD EPYC).", "Our DFT code, r²SCAN single point with band energies (19 atoms, 54 k-points, bands at 63 k-points): 9 s on 16 vCPUs (Intel Xeon).", "Our DFT code, r²SCAN single point with band energies (19 atoms, 54 k-points, bands at 18 k-points): 30 s on 4 vCPUs (Intel Xeon).", "Together these used 9.7 vCPU-minutes."]}}